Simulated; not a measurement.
{"series": "H replaced by Br (3/2 for each (1×1) cell), on H-ended (110) faces of the class: group IV", "what_changes": "the material, and with it the slab's cell and thickness", "about": "These values are gathered from the members' own records, and the series may have further members that aren't given here. A pair of members is compared in the methods that have both. The methods disagree on it if two put it in opposite orders, each by more than any stated margin, and it's otherwise too close to tell if one is within that margin. Signs are counted likewise. A percentage is null where the mean size is within the margin. Agreement between methods doesn't show that they're right.", "quantities": [{"quantity": "the mean energy of H(surface) + HBr(g) → Br(surface) + H₂(g), in eV", "methods_and_checks": ["r²SCAN+rVV10, on the lowest structures that a search on learned potentials and DFT's relaxations found. A mean or a change counts from the starting surface. RPBE, rev-vdW-DF2 and HSE06 are single points on the r²SCAN+rVV10 structures and lattice, and of those only rev-vdW-DF2 has dispersion. The cell keeps the untreated lattice, so a modified layer can be strained. Energies have no zero-point, thermal or spin–orbit terms, and none is a barrier. Against measurements, r²SCAN+rVV10 overbound atoms on metals by a mean 12% of their bonds (28% for halogens), where RPBE erred by 5%, and its shifts of levels were off by 38%. Both missed our marks. No binding energy was checked on a semiconductor."], "members": [{"member": "Ge(110), with one H on each top Ge atom, at 6.6 per nm²", "note": "The added atoms lie on the surface, and break none of its back bonds.", "r²SCAN+rVV10": -0.72, "RPBE": -0.37, "rev-vdW-DF2": -0.72, "HSE06": -0.45}, {"member": "Si(110), with one H on each top Si atom, at 7.2 per nm²", "note": "Back bonds broken in the cell, besides those of the atoms that were exchanged: 3. Added atoms that lie beneath a neighbour: 0. Atoms other than H, N, O, S and halogens that lie over 1.2 Å from the starting places that they best match: 3 Si (up to 3.6 Å). New bonds among the surface's own atoms: 3 Si–Si. A structure with no broken back bond, and no added atom beneath a neighbour, is within 0.01 eV for each added atom, which is too near to rank.", "r²SCAN+rVV10": -0.72, "RPBE": -0.42, "rev-vdW-DF2": -0.71, "HSE06": -0.48}], "agreement": {"margin": 0.03, "all methods": {"on_each_member's_sign": {"agree": 2, "disagree": 0}, "on_each_pair's_order": {"agree": 0, "disagree": 0, "too_close_to_tell": 1}}, "RPBE against r²SCAN+rVV10": {"on_each_member's_sign": {"agree": 2, "disagree": 0}, "on_each_pair's_order": {"agree": 0, "disagree": 0, "too_close_to_tell": 1}, "mean_difference": 0.325, "mean_absolute_difference_as_percent_of_the_mean_size": 45.1, "mean_absolute_difference_in_changes_between_members_as_percent_of_their_mean_size": null}, "rev-vdW-DF2 against r²SCAN+rVV10": {"on_each_member's_sign": {"agree": 2, "disagree": 0}, "on_each_pair's_order": {"agree": 0, "disagree": 0, "too_close_to_tell": 1}, "mean_difference": 0.005, "mean_absolute_difference_as_percent_of_the_mean_size": 0.7, "mean_absolute_difference_in_changes_between_members_as_percent_of_their_mean_size": null}, "HSE06 against r²SCAN+rVV10": {"on_each_member's_sign": {"agree": 2, "disagree": 0}, "on_each_pair's_order": {"agree": 0, "disagree": 0, "too_close_to_tell": 1}, "mean_difference": 0.255, "mean_absolute_difference_as_percent_of_the_mean_size": 35.4, "mean_absolute_difference_in_changes_between_members_as_percent_of_their_mean_size": null}}}, {"quantity": "the rise of the vacuum level over the slab's inside, in eV", "methods_and_checks": [{"for": ["Ge(110), with one H on each top Ge atom, at 6.6 per nm²"], "about": "r²SCAN+rVV10, on the lowest structures that a search on learned potentials and DFT's relaxations found. A mean or a change counts from the starting surface. RPBE, rev-vdW-DF2 and HSE06 are single points on the r²SCAN+rVV10 structures and lattice, and of those only rev-vdW-DF2 has dispersion. The cell keeps the untreated lattice, so a modified layer can be strained. Energies have no zero-point, thermal or spin–orbit terms, and none is a barrier. Against measurements, r²SCAN+rVV10 overbound atoms on metals by a mean 12% of their bonds (28% for halogens), where RPBE erred by 5%, and its shifts of levels were off by 38%. Both missed our marks. No binding energy was checked on a semiconductor."}, {"for": ["Si(110), with one H on each top Si atom, at 7.2 per nm²"], "about": "r²SCAN+rVV10, on the lowest structures that a search on learned potentials and DFT's relaxations found. A mean or a change counts from the starting surface. RPBE, rev-vdW-DF2 and HSE06 are single points on the r²SCAN+rVV10 structures and lattice, and of those only rev-vdW-DF2 has dispersion. The cell keeps the untreated lattice, so a modified layer can be strained. Energies have no zero-point, thermal or spin–orbit terms, and none is a barrier. Against measurements, r²SCAN+rVV10 overbound atoms on metals by a mean 12% of their bonds (28% for halogens), where RPBE erred by 5%, and its shifts of levels were off by 38%. Both missed our marks. No binding energy was checked on a semiconductor. A rebuilt layer's shift of levels depends on the structure that its search ended in, which all the methods share. In 76 such layers a second search moved it by a mean 22% (0.24 eV) in r²SCAN+rVV10, and by up to 2 eV, with a change of sign. It moved 78 plain overlayers' shifts by a mean 4%, and seven of those by 0.05 to 0.5 eV."}], "members": [{"member": "Ge(110), with one H on each top Ge atom, at 6.6 per nm²", "r²SCAN+rVV10": 1.31, "RPBE": 1.19, "rev-vdW-DF2": 1.21, "HSE06": 1.36}, {"member": "Si(110), with one H on each top Si atom, at 7.2 per nm²", "r²SCAN+rVV10": 0.82, "RPBE": 0.74, "rev-vdW-DF2": 0.76, "HSE06": 0.89}], "agreement": {"margin": 0.03, "all methods": {"on_each_member's_sign": {"agree": 2, "disagree": 0}, "on_each_pair's_order": {"agree": 1, "disagree": 0}}, "RPBE against r²SCAN+rVV10": {"on_each_member's_sign": {"agree": 2, "disagree": 0}, "on_each_pair's_order": {"agree": 1, "disagree": 0}, "mean_difference": -0.1, "mean_absolute_difference_as_percent_of_the_mean_size": 9.4, "mean_absolute_difference_in_changes_between_members_as_percent_of_their_mean_size": 8.2}, "rev-vdW-DF2 against r²SCAN+rVV10": {"on_each_member's_sign": {"agree": 2, "disagree": 0}, "on_each_pair's_order": {"agree": 1, "disagree": 0}, "mean_difference": -0.08, "mean_absolute_difference_as_percent_of_the_mean_size": 7.5, "mean_absolute_difference_in_changes_between_members_as_percent_of_their_mean_size": 8.2}, "HSE06 against r²SCAN+rVV10": {"on_each_member's_sign": {"agree": 2, "disagree": 0}, "on_each_pair's_order": {"agree": 1, "disagree": 0}, "mean_difference": 0.06, "mean_absolute_difference_as_percent_of_the_mean_size": 5.6, "mean_absolute_difference_in_changes_between_members_as_percent_of_their_mean_size": 4.1}}}]}